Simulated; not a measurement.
{"formula": "Sc3Fe8Zn", "space_group": "R3m", "property": "orbital make-up of the electronic states", "method": {"name": "r²SCAN, with Löwdin's projections of the states", "program": "our DFT code", "known_error": "In our tests on 61 crystals, our DFT code and VASP agreed within 0.05 eV on a centre and 1 point on a share nine times in ten, but another choice of orbitals often changes a share by 10 to 60% of itself, and typically moves a centre by 0.1 eV, or by 0.3 for an early metal's d and 0.7 for a metal's p."}, "notes": ["Our DFT code projects the states on free atoms' orbitals, made orthogonal by Löwdin's method, and our own script averages over energy, so counts and shares are approximate.", "A shell's centre is the mean energy of the middle 80% of its filled states, over all its element's atoms, and its marks are the means around their 10% and 90% points. Its count includes its share of the bonds, so a formally empty shell has one too.", "In our tests against measurement (in arXiv:1505.05245 and arXiv:2007.11150), r²SCAN put the d states of Zn and Cd 1.6 to 3.2 eV too high.", "Energies are from the Fermi level, and states are counted down to −12 eV, or −17 for Sc 3d and Zn 3d. A shell may have gaps between its marks, so its centre is a mean and needn't be a level. Weight in a distant band can pull a mark far out, and the centre too.", "Densities of states are of both spins, and are converged to about 5%, except beside narrow peaks and in dips. Those at the Fermi level are averaged over about 0.1 eV, so beside a steep edge they take in its tail.", "The rest of the states lies in shells that aren't named, such as most elements' outer s, or in no orbital, as between the atoms. Most metals' empty p shells aren't projected on, so their neighbours' counts and shares take in part of that weight.", "The d shell of Sc is wide enough to take in part of the neighbours' states, so its weight in the filled states and at the Fermi level can be too high.", "The remaining notes are on the crystal's structure and ground state.", "r²SCAN puts the magnetic metals Cr, Fe and Co too low in energy beside many of their compounds, so one that has been made can seem unstable, most of all where that element is among its competing phases.", "r²SCAN can give a metal moments that are too large, or that the real one lacks, and can choose the wrong order."], "values": {"filled_shells": {"Sc 3d": {"electrons_per_atom": 2.0, "centre_eV": -1.71, "lower_mark_eV": -4.0, "upper_mark_eV": -0.3}, "Fe 3d": {"electrons_per_atom": 6.8, "centre_eV": -2.23, "lower_mark_eV": -3.9, "upper_mark_eV": -0.7}, "Zn 3d": {"electrons_per_atom": 10.0, "centre_eV": -7.13, "lower_mark_eV": -7.2, "upper_mark_eV": -7.1}}, "states_at_the_fermi_level_per_eV_per_atom": 0.51, "mean_states_per_eV_per_atom_in_ranges_from_the_fermi_level": {"−1.5 to 0 eV": 1.3, "−0.3 to 0 eV": 0.73, "0 to 0.3 eV": 0.52, "0 to 1.5 eV": 0.6}, "shares_at_the_fermi_level_percent": {"Fe 3d": 60, "Sc 3d": 18, "the rest": 22}, "states_at_the_fermi_level_per_eV_per_atom_of_its_element": {"Sc 3d": 0.36, "Fe 3d": 0.45, "Zn 3d": 0.016}}, "structure": {"cell": {"a": 4.944, "c": 24.176}, "sites": [["Sc", "3a", 0, 0, 0], ["Sc", "3a", 0, 0, 0.1268], ["Sc", "3a", 0, 0, 0.505], ["Fe", "3a", 0, 0, 0.3152], ["Fe", "3a", 0, 0, 0.8144], ["Fe", "9b", 0.166, 0.834, 0.3973], ["Fe", "9b", 0.1663, 0.8337, 0.8987], ["Zn", "3a", 0, 0, 0.628]], "relaxed_in": "r²SCAN", "starting_structure": "a calculated one from the Alexandria database"}, "ground_state": {"method": "r²SCAN", "program": "our DFT code", "energy_above_hull_meV_per_atom": 58, "magnetic_order": "ferrimagnetic"}, "notes_on_the_results": {"notes": ["Within 1.5 eV of the Fermi level the density of states, per eV and atom and averaged over about 0.1 eV, is highest (1.96) at −0.80 eV. It stays above half of that from −1.58 to −0.43 eV, which reaches beyond those 1.5 eV. Within 1.5 eV of the Fermi level it is lowest (0.44) at +0.95 eV."]}, "run_times": {"this_property": ["Our DFT code, r²SCAN single point with density of states (12 atoms, 9×9×9 k-mesh, 16×16×16 k-mesh for the density of states, spin-polarised): 3.3 min on 16 vCPUs (AMD EPYC)."]}}